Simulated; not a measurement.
{"formula": "Ba8RhPd2In", "space_group": "P2/m", "property": "electric field gradients and quadrupole couplings", "method": {"name": "r²SCAN", "program": "our DFT code", "known_error": "These runs use our DFT code's usual PAW data, as the ground state did."}, "notes": ["The gradients are for atoms at rest. Vzz is the tensor's principal value of largest size. A coupling is the size of eQVzz/h, for the isotope's tabulated quadrupole moment Q (Stone, IAEA, INDC(NDS)-0833, 2021). A site's number counts its element's sites in the structure's order.", "Spin–orbit coupling is left out, which can move the gradients at and beside In. In our tests it moved some heavy elements' by next to nothing, and Bi's in Bi₂Se₃ by over half.", "At Ba1, Ba2, Ba3, Rh and Pd, a coarser mesh of k-points may change the gradient by up to a quarter, or by 0.04 × 10²¹ V/m² where it is small.", "The gradients are those of the magnetic state, whose order, uneven filling of the orbitals or slight distortion can give a site a gradient or an asymmetry that the structure's symmetry forbids. Where it makes a site's atoms differ, the largest is given. An NQR line leaves out the hyperfine field of that order, which would split it."], "caution": "Some of these results are doubtful; see the notes after them.", "values": {"sites": {"Ba1": {"Vzz_1e21_V_per_m2": 6.18, "asymmetry": 0.59, "isotope": "137Ba", "quadrupole_coupling_size_MHz": 35.3, "highest_NQR_line_MHz": 18.6}, "Ba2": {"Vzz_1e21_V_per_m2": 8.32, "asymmetry": 0.28, "isotope": "137Ba", "quadrupole_coupling_size_MHz": 47.5, "highest_NQR_line_MHz": 24.1}, "Ba3": {"Vzz_1e21_V_per_m2": 5.95, "asymmetry": 0.82, "isotope": "137Ba", "quadrupole_coupling_size_MHz": 34.0, "highest_NQR_line_MHz": 18.8}, "Rh": {"Vzz_1e21_V_per_m2": -1.47, "asymmetry": 0.9}, "Pd": {"Vzz_1e21_V_per_m2": -3.06, "asymmetry": 0.43, "isotope": "105Pd", "quadrupole_coupling_size_MHz": 48.8, "highest_NQR_line_MHz": 14.1}, "In": {"Vzz_1e21_V_per_m2": 7.3, "asymmetry": 0.97, "isotope": "115In", "quadrupole_coupling_size_MHz": 136, "highest_NQR_line_MHz": 20.9}}}, "structure": {"cell": {"a": 7.566, "b": 9.809, "c": 7.626, "beta": 91.48}, "sites": [["Ba", "2m", 0.2755, 0, 0.6914], ["Ba", "2n", 0.2966, 0.5, 0.6612], ["Ba", "4o", 0.2179, 0.2212, 0.181], ["Rh", "1a", 0, 0, 0], ["Pd", "2l", 0.5, 0.2418, 0.5], ["In", "1b", 0, 0.5, 0]], "relaxed_in": "r²SCAN", "starting_structure": "a calculated one from the Alexandria database"}, "ground_state": {"method": "r²SCAN", "program": "our DFT code", "energy_above_hull_meV_per_atom": 68, "magnetic_order": "ferromagnetic", "kind_of_order_is_decided_in_this_method": false}, "notes_on_the_results": {"notes": ["By Löwdin's projections in our DFT code, In's p orbital along the axis of Vzz holds 0.77 electrons, and the two across it 0.82 each on average. These counts move charge from anions to cations, so they compare only between sites with like neighbours, and to about 0.03 electron. In our tests an imbalance of under 0.2 electron followed the gradient poorly.", "The gradient at Pd is what is left of large parts that cancel. In our repeats of gradients over 0.3 × 10²¹ V/m² that passed our other checks, our DFT code's and VASP's sizes differed by over a quarter at 3 of 36 sites of Pd.", "Where the asymmetry is near 1, Vzz's sign and axis say little.", "The remaining notes are on the crystal's structure and ground state.", "The magnetic order is undecided, since no order with opposed spins was tried. DFT often gives a metal weak moments that the real one lacks, so this one's may not be real."]}, "run_times": {"this_property": ["Our DFT code, r²SCAN single point with electric field gradients (12 atoms, 350 k-points, spin-polarised): 8.8 min on 16 vCPUs (Intel Xeon).", "Our DFT code, r²SCAN single point with electric field gradients on a coarser k-mesh as a check (12 atoms, 160 k-points, spin-polarised): 3.7 min on 16 vCPUs (Intel Xeon).", "Our DFT code, r²SCAN single point, 2 runs (12 atoms, 160 k-points, spin-polarised): 2.8 to 3.6 min each on 16 vCPUs (AMD EPYC).", "Together these used 5.0 vCPU-hours."]}}